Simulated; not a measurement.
{"formula": "Tl2VIBr5", "space_group": "Imm2", "property": "refractive index and optical absorption", "method": {"name": "r²SCAN+U+rVV10 by independent particles, moved to HSE06's gap, without excitons, local fields, phonons or spin–orbit coupling", "program": "dft", "known_error": "We have no test on magnets, and in our tests on 54 other crystals with direct gaps over 1.2 eV, it missed the refractive index measured below the gap by 3% on average."}, "notes": ["Spin–orbit coupling, which is left out, narrows the band gap by an estimated 0.08 eV, and may move the onsets by as much.", "HSE06 can hold up moments and open a false gap in a compound that is really a metal, as many with one d electron or a mixed valence are.", "The onsets share the error of HSE06's gap. In our tests on 44 magnetic insulators of 3d metals, HSE06 missed the measured gap, mostly an edge of absorption, by 0.7 eV on average, and was usually too wide.", "The remaining notes are on the crystal's structure and ground state.", "In our tests on five chlorides and bromides, the gap in r²SCAN with a U was up to 1.5 eV too narrow.", "r²SCAN+U+rVV10 can choose the wrong magnetic order, or give one to a crystal that really has none.", "A U can give moments to a compound with one d electron that really has none, as it does the metal SrVO₃, and VO₂, whose ions really pair.", "With a U, an order of the d orbitals can distort a crystal far more than it really does."], "caution": "Some of these results are doubtful; see the notes after them.", "structure": {"cell": {"a": 7.151, "b": 7.158, "c": 10.757}, "sites": [["Tl", "2a", 0, 0, 0], ["Tl", "2a", 0, 0, 0.4796], ["V", "2b", 0, 0.5, 0.2359], ["I", "2b", 0, 0.5, 0.4906], ["Br", "2b", 0, 0.5, 0.0027], ["Br", "8e", 0.2421, 0.2564, 0.2414]], "relaxed_in": "r²SCAN+U+rVV10 (U = 1 eV on V)", "starting_structure": "a calculated one from the Alexandria database"}, "values": {"refractive_index_at_long_wavelengths": 2.47, "electronic_permittivity": 6.12, "refractive_index_at_589_nm": 2.87, "refractive_index_at_589_nm_by_polarisation": {"along a": 3.31, "along b": 2.81, "along c": 2.49}, "birefringence_at_long_wavelengths": 0.123, "birefringence_at_589_nm": 0.82, "abbe_number": null, "onset_of_direct_absorption_at_1_per_μm_eV": 1.52, "onset_above_band_gap_eV": 0.43, "onset_of_direct_absorption_at_10_per_μm_eV": 1.77, "direct_absorption_at_589_nm_per_μm": 14, "efficiency_of_an_ideal_solar_cell_0.5_μm_thick_by_direct_absorption_percent": 20.7}, "ground_state": {"method": "r²SCAN+U+rVV10", "program": "dft", "energy_above_hull_meV_per_atom": 66, "magnetic_order": "antiferromagnetic"}, "notes_on_the_results": {"notes": ["Those differ slightly, which adds to the error of any difference between the runs, and can by itself fail a check.", "Every transition is moved up by 0.80 eV, which makes the least direct gap 1.34 eV, as in HSE06. The band gap in HSE06 is 1.08 eV, and without phonons nothing is absorbed between the two. The spectrum's run in the DFT code moved the transitions up by 0.94 eV, and our own script moved them from there to HSE06's direct gap, keeping their dipoles and finding the change in ε₁ by the Kramers–Kronig relation.", "The transition across r²SCAN+U+rVV10's least direct gap is forbidden or nearly so: its Kane energy 2|p|²/m is under 0.01 eV. The first transition at that point whose mean Kane energy is 1 eV or more lies 2.47 eV higher.", "The polarisations' onsets lie close together: their spread, from where one reaches 1 per μm to where all do, is 0.04 eV.", "Up to 8 eV, the mean ε₂, smoothed by 0.1 eV, has peaks of 4.0 at 2.2 eV, 3.0 at 3.2 eV, 4.4 at 4.0 eV and 6.7 at 5.8 eV.", "Light of 589 nm lies above the direct gap, so the index there is the real part of a complex one, which we haven't tested and which can change fast with the wavelength. The mean index doesn't rise from 656 nm to 486, where it is 2.65 and 2.37, so it has no Abbe number.", "The mean indices, the absorption, its onsets and the efficiency are from n and k averaged over the three principal polarisations, whose permittivities are the eigenvalues of the complex tensor. The electronic permittivity is the mean of those eigenvalues in the static limit, and so needn't be the mean index squared. At 589 nm the three polarisations have indices of 2.49, 2.81 and 3.31, and coefficients 4πk/λ of 4.8, 12 and 27 per μm. Where the polarisations differ much, a real film or powder can be far from their mean, depending on its grains' size and orientation.", "Sunlight (AM1.5G) offers 44.5 mA/cm² above the band gap of 1.08 eV, of which a film 500 nm thick on a mirror, with no reflection at its front, absorbs 28.9 by direct transitions. With only the radiative loss of a perfect absorber with that gap, a film's efficiency would be 20.7%. That is as uncertain as the absorption near the edge.", "The shift exceeds the gap that it corrects, so the strength of the absorption near the edge is uncertain. Where that absorption is strong, the index is uncertain too, even at long wavelengths. In a magnet one shift for all transitions is crude, and those within an ion's own shell, which colour many such crystals, are missing. Local fields would lower the index and the absorption most for light polarised perpendicular to its layers. In our tests on four layered semiconductors, that index less the one within the layers was 0.2 to 0.6 too high, so a large birefringence may be half the real one, and a small one many times too small or of the wrong sign. If p, d or f levels of Tl and I form a band edge, spin–orbit coupling mixes them, which can brighten a weak or forbidden transition, though not one that parity forbids.", "The remaining notes are on the crystal's structure and ground state.", "The crystal's relaxation began in space group I4mm with 9 atoms in the primitive cell, and didn't keep that symmetry.", "The spins lie 7.2 Å or more apart and hardly couple, so they would be paramagnetic at all but the lowest temperatures."]}, "run_times": {"this_property": ["HSE06 single point with band energies (18 atoms, 18 k-points, bands at 6 k-points, spin-polarised): 2.2 min on 16 vCPUs (Intel Xeon).", "PBEsol+U single point (18 atoms, 4 k-points, spin-polarised): 16 s on 4 vCPUs (Intel Xeon).", "PBEsol+U single point, 5 runs (18 atoms, 4 k-points, spin-polarised): 4 to 10 s each on 16 vCPUs (Intel Xeon), summing to 44 s.", "PBEsol+U search for the lowest filling of the orbitals (18 atoms, 4 k-points, spin-polarised, light settings): 4.3 min on 4 vCPUs (Intel Xeon).", "HSE06 single point with band energies (18 atoms, 18 k-points, bands at 6 k-points, spin-polarised): 19 min on 16 vCPUs (Intel Xeon).", "r²SCAN+U+rVV10 single point with independent-particle optics (18 atoms, 72 k-points, 197 bands, k·p interpolation between the k-points, spin-polarised): 3.6 min on 16 vCPUs (Intel Xeon).", "r²SCAN+U+rVV10 single point with independent-particle optics (18 atoms, 72 k-points, 1 k-point for the optics, 39 empty bands, spin-polarised): 1.8 min on 16 vCPUs (Intel Xeon).", "Together these used 7.6 vCPU-hours.", "Of these, the runs added for a hybrid functional (methods run: HSE06, PBEsol+U) used 6.2 vCPU-hours.", "Of these, the runs added for an absorption spectrum (methods run: r²SCAN+U+rVV10) used 86 vCPU-minutes.", "A calculation may also rest on runs that weren't added for it."]}}